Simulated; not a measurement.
{"formula": "BiWO2", "space_group": "R-3m", "property": "vacancy", "of": {"defect": "Bi vacancy", "charge": 0}, "method": {"name": "r²SCAN+U (U = 3 eV on W) supercell, relaxed in a fixed cell", "program": "dft", "known_error": ""}, "notes": ["It is in an antiferromagnetic supercell of 64 atoms that repeats every 9.7 Å.", "No start put an electron or a hole on a chosen atom, so a lower state in which one is trapped may have been missed.", "The values leave out spin–orbit coupling.", "The remaining notes are on the crystal's structure and ground state.", "The magnetic orders were compared without spin–orbit coupling, which is strong on W, and can change which is lowest.", "r²SCAN+U can choose the wrong magnetic order, or give one to a crystal that really has none."], "caution": "The crystal's structure or ground state is in some doubt; see the notes after the results.", "structure": {"cell": {"a": 3.384, "c": 19.896}, "sites": [["Bi", "3a", 0, 0, 0], ["W", "3b", 0, 0, 0.5], ["O", "6c", 0, 0, 0.1203]], "relaxed_in": "r²SCAN+U (U = 3 eV on W)", "starting_structure": "a calculated one from the Alexandria database"}, "values": {"formation_energy_with_its_atom_put_in_its_element_eV": -0.15, "the_same_with_no_atom_moved_eV": 0.32, "element_as": "rhombohedral Bi (space group R-3m)", "change_of_net_moment_muB": 0.1}, "ground_state": {"method": "r²SCAN+U", "program": "dft", "energy_above_hull_meV_per_atom": 305, "magnetic_order": "antiferromagnetic", "kind_of_order_is_decided_in_this_method": false}, "notes_on_the_results": {"notes": ["Since its energy is below zero, the perfect crystal would give up some Bi to the element.", "Relaxing moves the nearest atoms: 2 O by 0.14 Å outwards on average.", "A learned potential (PET-OMat) gave DFT its first guess, and found no other low minimum by pushing the atoms around this vacancy.", "The remaining notes are on the crystal's structure and ground state.", "The magnetic order is undecided, since the lowest states are too close to rank with confidence.", "In its magnetic order, a distortion strains the crystal by up to 0.5% and shifts atoms by up to 0.02 Å, which is averaged out in the structure that is given.", "A U works against bonds between atoms of Mo or W, and favours moments in their place. In this crystal, atoms of Mo or W have moments, and their polyhedra share edges or faces. Not all such neighbours really bond. But if these do, their moments, their couplings and the gap may be false, and a form with shorter bonds may be more stable. An oxide may also seem much more stable than it is: of 36 with such moments, the U lowered the energy above the hull in 28, and by over 100 meV per atom in 11.", "The crystal comes out as a metal with its U, which suits insulators: a U favours moments, and an order of charges or orbitals that would open a gap can be missed.", "Spin–orbit coupling takes the ground state's density of states at the Fermi level from 0.13 to 0.17 per eV per atom."]}, "run_times": {"this_property": ["The learned potential PET-OMat, relaxations of a supercell with a vacancy (63 atoms, 1 defect position): 60 s on 16 vCPUs (AMD EPYC).", "r²SCAN+U relaxation in a fixed cell, 2 runs (18 k-points, spin-polarised, 6 steps): 2.6 min (63 atoms) and 2.7 min (64 atoms) on 16 vCPUs (Intel Xeon).", "r²SCAN+U single point, 4 runs (spin-polarised): from 11 s (16 atoms, 72 k-points) to 11 min (63 atoms, 147 k-points) on 16 vCPUs (Intel Xeon), summing to 14 min.", "Together these used 5.5 vCPU-hours.", "Its runs, timed or not, include those on the perfect crystal, but not any shared ones behind its element's energy."]}}